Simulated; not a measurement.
{"formula": "Rb2Hf3OF12", "space_group": "R-3m", "property": "refractive index and optical absorption", "method": {"name": "r²SCAN by independent particles, moved to HSE06's gap, without excitons, local fields, phonons or spin–orbit coupling", "program": "dft", "known_error": "In our tests on 54 crystals with direct gaps over 1.2 eV, it missed the refractive index measured below the gap by 3% on average, while Abbe numbers were about a quarter too high, and absorption near the edge was often only half the measured."}, "notes": ["The onsets share the error of HSE06's gap. In our tests on 19 crystals other than halides to which it gave over 6 eV, HSE06 missed the measured gap, mostly an edge of absorption, by 0.65 eV on average, and was usually too narrow.", "Coordinates of k are in the reciprocal axes of the conventional cell.", "The remaining notes are on the crystal's structure and ground state.", "The gap of a halide in r²SCAN is typically 25 to 35% too narrow, by our tests."], "structure": {"cell": {"a": 7.692, "c": 29.828}, "sites": [["Rb", "3a", 0, 0, 0], ["Rb", "3b", 0, 0, 0.5], ["Rb", "6c", 0, 0, 0.1376], ["Hf", "18h", 0.151, 0.849, 0.2734], ["O", "6c", 0, 0, 0.2878], ["F", "18f", 0.3515, 0, 0], ["F", "18h", 0.1119, 0.8881, 0.5951], ["F", "18h", 0.1442, 0.8558, 0.2071], ["F", "18h", 0.1635, 0.8365, 0.9261]], "relaxed_in": "r²SCAN", "starting_structure": "a measured one from the Crystallography Open Database"}, "values": {"refractive_index_at_long_wavelengths": 1.56, "electronic_permittivity": 2.44, "refractive_index_at_589_nm": 1.57, "refractive_index_at_589_nm_by_polarisation": {"across c": 1.57, "along c": 1.58}, "birefringence_at_long_wavelengths": 0.007, "birefringence_at_589_nm": 0.007, "abbe_number": 86, "onset_of_direct_absorption_at_1_per_μm_eV": 8.42, "onset_above_band_gap_eV": 0.01, "onset_of_direct_absorption_at_10_per_μm_eV": 8.42, "direct_absorption_at_589_nm_per_μm": 0, "efficiency_of_an_ideal_solar_cell_0.5_μm_thick_by_direct_absorption_percent": 0.0}, "ground_state": {"method": "r²SCAN", "program": "dft", "energy_above_hull_meV_per_atom": 0, "magnetic_order": "none"}, "notes_on_the_results": {"notes": ["Every transition is moved up by 1.38 eV, which makes the least direct gap 8.42 eV, as in HSE06. That is also its band gap, to within 0.02 eV.", "The transition across r²SCAN's least direct gap, at the zone-boundary point k = (0, 0, 1.5), is allowed: its Kane energy 2|p|²/m is 1.37 eV, as a mean over polarisations (2.1 across c and 0.00 along c). That is summed over the 2 transitions within about 0.03 eV of the lowest.", "Some polarisation reaches 1 per μm at 8.42 eV, and at 8.74 eV all of them do, a spread of 0.32 eV. By axis, it is first reached at 8.42 eV across c and 8.74 eV along c.", "Up to 15 eV, the mean ε₂, smoothed by 0.1 eV, has peaks of 0.91 at 8.7 eV, 3.2 at 11.0 eV, 3.1 at 11.9 eV and 3.7 at 13.3 eV."]}, "run_times": {"this_property": ["HSE06 single point with band energies (36 atoms, 16 k-points, bands at 4 k-points): 70 s on 16 vCPUs (AMD EPYC).", "r²SCAN single point with independent-particle optics (36 atoms, 49 k-points, 340 bands, k·p interpolation between the k-points): 4.9 min on 4 vCPUs (Intel Xeon).", "r²SCAN single point with independent-particle optics (36 atoms, 49 k-points, 1 k-point for the optics, 111 empty bands): 60 s on 4 vCPUs (Intel Xeon).", "Together these used 42 vCPU-minutes."]}}